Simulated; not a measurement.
{"formula": "KLi4Pd3F12", "space_group": "Im-3", "property": "Bader charges", "method": {"name": "r²SCAN, with Bader's analysis of the density", "program": "our DFT code", "known_error": "In our tests on over 100 crystals, our DFT code's and VASP's mean charges of an element differed by 0.01 e in the median, and by about 0.3 e at most, in perchlorates, where our DFT code's match a calculation with all the electrons."}, "notes": ["A Bader charge is not an oxidation state: in a salt it's usually smaller, and in an alloy it also counts how the atoms share the space.", "Our own script averages the atoms' charges, and gives any maximum of the density on a bond between two like atoms of a non-metal or metalloid to those atoms.", "Electrons between the atoms, as in an electride, count as an atom's unless the density has a maximum there.", "The remaining notes are on the crystal's structure and ground state.", "Without a U, r²SCAN can turn an insulating oxide or halide with moments into a metal.", "r²SCAN can give a metal moments that are too large, or that the real one lacks, and can choose the wrong order."], "caution": "The crystal's structure or ground state is in some doubt; see the notes after the results.", "structure": {"cell": {"a": 7.616}, "sites": [["K", "2a", 0, 0, 0], ["Li", "8c", 0.25, 0.25, 0.25], ["Pd", "6b", 0, 0.5, 0.5], ["F", "24g", 0, 0.1792, 0.3124]], "relaxed_in": "r²SCAN", "starting_structure": "a calculated one from the Alexandria database"}, "values": {"mean_charges_e": {"K": 0.89, "Li": 0.92, "Pd": 1.31, "F": -0.71}, "mean_basin_volumes_Å3": {"K": 15.9, "Li": 3.0, "Pd": 14.4, "F": 12.5}}, "ground_state": {"method": "r²SCAN", "program": "our DFT code", "energy_above_hull_meV_per_atom": 7, "magnetic_order": "ferromagnetic", "kind_of_order_is_decided_in_this_method": false}, "notes_on_the_results": {"notes": ["The remaining notes are on the crystal's structure and ground state.", "The magnetic order is undecided, since the lowest states are too close to rank with confidence.", "The ground state's Fermi level lies less than 0.1 eV above a gap of about 0.3 eV, with 2 electrons between them for every 20 atoms, and about 0.2 eV below a gap of about 1.6 eV, with 1 hole between them for every 20 atoms. A functional without exact exchange, or a high symmetry, can spread out a carrier that the real crystal traps."]}, "run_times": {"this_property": ["Our DFT code, r²SCAN single point with Bader charges (20 atoms, 8×8×8 k-mesh, spin-polarised): 15 s on 16 vCPUs (Intel Xeon)."]}}